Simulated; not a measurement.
{"formula": "BaAgScTe2Se", "space_group": "Cmcm", "property": "refractive index and optical absorption", "method": {"name": "r²SCAN+rVV10 by independent particles, moved to HSE06's gap, without excitons, local fields, phonons or spin–orbit coupling", "program": "dft", "known_error": "In our tests on 54 crystals with direct gaps over 1.2 eV, it missed the refractive index measured below the gap by 3% on average, while Abbe numbers were about a quarter too high, and absorption near the edge was often only half the measured."}, "notes": ["If p, d or f levels of Te form a band edge, spin–orbit coupling mixes them, which can brighten a weak or forbidden transition, though not one that parity forbids, and can shrink the spread between polarisations.", "The onsets share the error of HSE06's gap. In our tests on 80 compounds of Cu or Ag, HSE06 missed the measured gap by 0.35 eV on average, and was usually too narrow.", "The remaining notes are on the crystal's structure and ground state.", "r²SCAN+rVV10 puts Cu's and Ag's filled d levels too high, so such a compound's gap is typically 0.6 to 1.1 eV too narrow, and can close.", "With spin–orbit coupling a gap in r²SCAN+rVV10 is usually too narrow, so it needn't be nearer the real one than the gap without."], "caution": "Some of these results are doubtful; see the notes after them.", "structure": {"cell": {"a": 4.347, "b": 14.564, "c": 10.768}, "sites": [["Ag", "4c", 0, 0.472, 0.25], ["Ba", "4c", 0, 0.7425, 0.25], ["Sc", "4a", 0, 0, 0], ["Te", "8f", 0, 0.3635, 0.0432], ["Se", "4c", 0, 0.0722, 0.25]], "relaxed_in": "r²SCAN+rVV10", "starting_structure": "a calculated one from the Open Quantum Materials Database"}, "values": {"refractive_index_at_long_wavelengths": 2.88, "electronic_permittivity": 8.31, "refractive_index_at_589_nm": 3.32, "refractive_index_at_589_nm_by_polarisation": {"along a": 3.33, "along b": 3.27, "along c": 3.35}, "birefringence_at_long_wavelengths": 0.121, "birefringence_at_589_nm": 0.079, "abbe_number": null, "onset_of_direct_absorption_at_1_per_μm_eV": 1.65, "onset_above_band_gap_eV": 0.41, "onset_of_direct_absorption_at_10_per_μm_eV": 2.5, "direct_absorption_at_589_nm_per_μm": 3.9, "efficiency_of_an_ideal_solar_cell_0.5_μm_thick_by_direct_absorption_percent": 20.1}, "ground_state": {"method": "r²SCAN+rVV10", "program": "dft", "energy_above_hull_meV_per_atom": 46, "magnetic_order": "none"}, "notes_on_the_results": {"notes": ["Every transition is moved up by 0.55 eV, which makes the least direct gap 1.60 eV, as in HSE06. The band gap in HSE06 is 1.24 eV, and without phonons nothing is absorbed between the two.", "The transition across r²SCAN+rVV10's least direct gap, at Γ, is weak: its Kane energy 2|p|²/m is 0.45 eV, as a mean over polarisations (1.4 along a, 0.00 along b and 0.00 along c). The first transition at that point whose mean Kane energy is 1 eV or more lies 0.91 eV higher.", "Some polarisation reaches 1 per μm at 1.61 eV, and at 2.23 eV all of them do, a spread of 0.62 eV. By axis, it is first reached at 1.61 eV along a, 1.81 eV along b and 2.23 eV along c.", "Up to 9 eV, the mean ε₂, smoothed by 0.1 eV, has peaks of 9.3 at 3.3 eV and 9.8 at 5.2 eV.", "Light of 589 nm lies above the direct gap, so the index there is the real part of a complex one, which we haven't tested and which can change fast with the wavelength. The mean index rises by 0.4667 from 656 to 486 nm, for an Abbe number of 5.0, which doesn't count, since the crystal absorbs at or near those wavelengths.", "Sunlight (AM1.5G) offers 38.2 mA/cm² above the band gap of 1.24 eV, of which a film 500 nm thick on a mirror, with no reflection at its front, absorbs 23.5 by direct transitions. With only the radiative loss of a perfect absorber with that gap, a film's efficiency would be 20.1%. With so indirect a gap a real film also absorbs with a phonon's help, as silicon does, and could be far more efficient.", "Spin–orbit coupling, which is left out, narrows the least direct gap by 0.19 eV, and may move the onsets by as much. The absorption at 589 nm could then be much stronger."]}, "run_times": {"this_property": ["HSE06 single point with band energies (12 atoms, 48 k-points, bands at 1 k-point): 34 s on 16 vCPUs (AMD EPYC).", "HSE06 single point (12 atoms, 48 k-points): 30 s on 16 vCPUs (AMD EPYC).", "r²SCAN+rVV10 single point with independent-particle optics (12 atoms, 120 k-points, 60-point k-mesh for the optics, 169 bands, k·p interpolation between the k-points): 1.7 min on 4 vCPUs (AMD EPYC).", "r²SCAN+rVV10 single point with independent-particle optics (12 atoms, 120 k-points, 1 k-point for the optics, 40 empty bands): 49 s on 4 vCPUs (AMD EPYC).", "Together these used 27 vCPU-minutes."]}}